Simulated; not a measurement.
{"formula": "Nb7Ni6", "space_group": "R-3m", "property": "phonon spectrum", "method": {"name": "harmonic phonons by finite displacements in r²SCAN", "program": "The DFT code for the forces and phonopy 4.13 for the interpolation, with our own scripts for the force constants and sums", "known_error": "In our tests on crystals that r²SCAN makes magnetic metals, the highest optical frequency at Γ, without any longitudinal shift, was typically 4% from the measured one and at worst 19% (12 crystals), but it gave a stable ferromagnet (hcp Co) a large imaginary mode in two programs."}, "notes": ["The force constants are from frozen waves at 4 distinct wavevectors, on a superlattice that is at least 9 Å across.", "The electrons are smeared by 0.15 eV, which weakens any anomaly that comes from the Fermi surface.", "On a superlattice under 10 Å across the displacements may be off by 5% or more, since it has few of the long waves on which they rest.", "The sums over the modes are given whether or not the crystal survives to each temperature, and leave out anharmonicity, thermal expansion, the electrons' part and the spins' part.", "The k-points can move a metal's low modes far: in our tests a denser mesh raised one by half in one metal, and made a large imaginary one real in another.", "The spectrum is that of this magnetic state, and weak moments that the real metal lacks could hide an instability.", "An instability that the Fermi surface causes between the calculated wavevectors could be missed, as could a weak one to a uniform strain.", "The Debye temperature is that of a Debye spectrum with the same mean frequency, and can lie far from the usual one, which rests on the sound waves.", "The dispersion's lines are in the reciprocal axes of the conventional cell, and run from Γ up to the wave that doubles the primitive cell. A point with * is interpolated, which is least sure for the lowest branches, and can make a real mode imaginary. On a superlattice under 10 Å across, a low mode with * can be off by half or more, as one was in our test of HfVGe.", "Wavevectors q are in the reciprocal axes of the conventional cell."], "caution": "The crystal's structure or ground state is in some doubt; see the notes after the results.", "structure": {"cell": {"a": 4.902, "c": 26.841}, "sites": [["Nb", "3a", 0, 0, 0], ["Nb", "6c", 0, 0, 0.1641], ["Nb", "6c", 0, 0, 0.347], ["Nb", "6c", 0, 0, 0.4514], ["Ni", "18h", 0.1635, 0.8365, 0.7448]], "relaxed_in": "r²SCAN", "starting_structure": "a calculated one from the Materials Project"}, "values": {"has_imaginary_modes": false, "highest_frequency_cm-1": 322, "optical_frequencies_at_gamma_cm-1": [97, 97, 97, 97, 117, 124, 146, 148, 148, 148, 159, 167, 167, 170, 170, 173, 173, 180, 181, 181, 186, 187, 187, 193, 213, 213, 224, 224, 243, 252, 260, 260, 265, 265, 314, 322], "frequencies_at_zone_boundary_cm-1": {"q = (0, 0, 3/2)": [52, 52, 55, 55, 108, 108, 112, 114, 114, 136, 146, 146, 146, 148, 156, 160, 160, 171, 171, 179, 179, 179, 179, 183, 193, 193, 208, 208, 214, 224, 224, 238, 246, 261, 261, 263, 263, 318, 319], "q = (1/2, 0, 1/2)": [95, 98, 106, 108, 115, 130, 132, 134, 136, 139, 141, 142, 145, 152, 158, 166, 172, 172, 177, 177, 188, 197, 199, 199, 204, 205, 217, 219, 219, 223, 223, 229, 233, 241, 244, 254, 263, 293, 297], "q = (0, 1/2, 1)": [97, 104, 109, 111, 111, 122, 127, 129, 129, 138, 141, 144, 151, 154, 163, 166, 167, 171, 176, 177, 189, 193, 198, 205, 206, 206, 211, 217, 222, 223, 225, 228, 236, 243, 243, 253, 263, 294, 297]}, "dispersion_cm-1": {"(ζ, 0, 0)": {"ζ = 0": [0, 0, 0, 97, 97, 97, 97, 117, 124, 146, 147, 147, 148, 159, 167, 167, 170, 170, 173, 173, 180, 181, 181, 186, 187, 187, 193, 213, 213, 224, 224, 243, 252, 260, 260, 265, 265, 314, 322], "ζ = 3/4*": [58, 71, 89, 94, 111, 118, 124, 130, 137, 146, 148, 151, 152, 152, 154, 164, 167, 167, 168, 171, 176, 178, 183, 187, 192, 196, 210, 216, 216, 225, 226, 237, 246, 250, 253, 261, 262, 307, 311], "ζ = 3/2": [97, 104, 109, 111, 111, 122, 127, 129, 129, 138, 141, 144, 151, 154, 163, 166, 167, 171, 176, 177, 189, 193, 198, 205, 206, 206, 211, 217, 222, 223, 225, 228, 236, 243, 243, 253, 263, 294, 297]}, "(ζ, ζ, 0)": {"ζ = 0": [0, 0, 0, 97, 97, 97, 97, 117, 124, 146, 147, 147, 148, 159, 167, 167, 170, 170, 173, 173, 180, 181, 181, 186, 187, 187, 193, 213, 213, 224, 224, 243, 252, 260, 260, 265, 265, 314, 322], "ζ = 1/3*": [104, 110, 111, 119, 120, 128, 131, 132, 139, 145, 145, 149, 150, 152, 159, 167, 172, 173, 176, 177, 183, 194, 198, 199, 200, 207, 212, 214, 218, 222, 228, 230, 231, 232, 244, 269, 280, 281, 281], "ζ = 1/2": [97, 104, 109, 111, 111, 122, 127, 129, 129, 138, 141, 144, 151, 154, 163, 166, 167, 171, 176, 177, 189, 193, 198, 205, 206, 206, 211, 217, 222, 223, 225, 228, 236, 243, 243, 253, 263, 294, 297]}, "(0, 0, ζ)": {"ζ = 0": [0, 0, 0, 97, 97, 97, 97, 117, 124, 146, 147, 147, 148, 159, 167, 167, 170, 170, 173, 173, 180, 181, 181, 186, 187, 187, 193, 213, 213, 224, 224, 243, 252, 260, 260, 265, 265, 314, 322], "ζ = 3/4*": [27, 27, 57, 78, 78, 110, 110, 111, 134, 146, 147, 147, 148, 151, 158, 162, 162, 171, 171, 175, 175, 181, 181, 184, 190, 190, 208, 211, 211, 224, 224, 242, 248, 260, 260, 264, 264, 315, 321], "ζ = 3/2": [52, 52, 55, 55, 108, 108, 112, 114, 114, 136, 146, 146, 146, 148, 156, 160, 160, 171, 171, 179, 179, 179, 179, 183, 193, 193, 208, 208, 214, 224, 224, 238, 246, 261, 261, 263, 263, 318, 319]}}, "density_of_states": {"bin_width_cm-1": 20, "percent_of_modes": [0, 0, 1, 2, 4, 8, 9, 15, 15, 10, 11, 10, 6, 5, 3, 2, 0]}, "mean_frequency_cm-1": 181, "mean_frequency_by_element_cm-1": {"Nb": 165, "Ni": 201}, "debye_temperature_of_the_mean_frequency_K": 348, "widest_gap_cm-1": 0, "zero_point_energy_meV_per_atom": 33.7, "vibrational_free_energy_meV_per_atom": {"50 K": 34, "100 K": 31, "200 K": 15, "298 K": -12, "600 K": -136, "1000 K": -360}, "vibrational_entropy_J_per_K_mol_atoms": {"50 K": 1.8, "100 K": 8.6, "200 K": 21.5, "298 K": 30.5, "600 K": 47.3, "1000 K": 59.9}, "isochoric_heat_capacity_J_per_K_mol_atoms": {"50 K": 5.2, "100 K": 14.7, "200 K": 21.5, "298 K": 23.3, "600 K": 24.5, "1000 K": 24.8}, "isochoric_specific_heat_at_298_K_J_per_g_K": 0.302, "mean_on_site_force_constant_N_per_m": {"Nb": 162, "Ni": 151}, "rms_displacement_along_one_axis_at_298_K_Å": {"Nb": 0.066, "Ni": 0.069}, "rms_displacement_along_one_axis_at_0_K_Å": {"Nb": 0.035, "Ni": 0.04}, "rms_displacement_by_axis_at_298_K_Å": {"Nb": {"c": 0.065, "perpendicular to c": 0.067}, "Ni": {"c": 0.073, "perpendicular to c": 0.067}}}, "ground_state": {"method": "r²SCAN", "program": "dft", "energy_above_hull_meV_per_atom": 0, "magnetic_order": "ferromagnetic", "kind_of_order_is_decided_in_this_method": false}, "notes_on_the_results": {"notes": ["The zone's boundary is listed only where a wave doubles the cell. The softest mode there has 59% of its kinetic energy on Nb and 41% on Ni, and moves the atoms mostly perpendicular to c. Nb moves furthest.", "The spectrum has no gap wider than 6 cm⁻¹.", "The forces are those of its calculated ferromagnetic order at 0 K.", "The remaining notes are on the crystal's structure and ground state.", "The magnetic order is undecided, since the lowest states are too close to rank with confidence. DFT often gives a metal weak moments that the real one lacks, so this one's may not be real."]}, "run_times": {"this_property": ["r²SCAN single point (13 atoms, 256 k-points, spin-polarised): 48 s on 4 vCPUs (AMD EPYC).", "r²SCAN single point, 44 runs (spin-polarised): from 81 s (13 atoms, 256 k-points) to 8.2 min (26 atoms, 128 k-points) on 16 vCPUs, summing to 2.3 h.", "phonopy, phonon spectrum and thermal properties from given force constants (13 atoms): 2 s on 4 vCPUs (AMD EPYC).", "phonopy, phonon density of states from given force constants (13 atoms): 1 s on 4 vCPUs (AMD EPYC).", "phonopy, phonon dispersion from given force constants (13 atoms): 2 s on 4 vCPUs (AMD EPYC).", "Together these used 37 vCPU-hours."]}}